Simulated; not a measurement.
{"formula": "Na3ErBr6", "space_group": "C2", "property": "relaxed structure and formation energy", "method": {"name": "r²SCAN+rVV10", "program": "our DFT code"}, "notes": ["A learned potential took the relaxation's first steps, and DFT finished it. No distortion of lower symmetry was looked for, except any that an order of spins or orbitals brings, so the crystal may be unstable against one.", "The hull is built from a list of measured and predicted phases of these elements, in the same method. Most of those were relaxed by a learned potential and then loosely by DFT, which in a few left the potential's cell as it was.", "A label such as Na1 counts that element's sites, in the structure's order.", "Er is calculated as trivalent, with its 4f electrons held in the core, so their moment and levels are left out. Its PAW file is pslibrary's, regenerated with an added f projector that was set by agreement with VASP.", "Holding 4f in the core leaves false steps in formation energy from one lanthanide to the next. The energy above the hull mostly cancels these steps. A frozen 4f shell overstates the lanthanides' contraction. In our r²SCAN tests against measured cells, insulators' volumes were typically 2% too large with Pr or Nd and 1 to 2% too small with Dy to Tm, against 0.5% too large with Y, La or Lu.", "The gap in r²SCAN+rVV10 is usually too narrow, but the 4f levels that are left out, above all Pr's and Tb's, can really lie inside a wide gap, and make the real one narrower still."], "structure": {"cell": {"a": 7.211, "b": 12.362, "c": 7.108, "beta": 110.34}, "sites": [["Na", "2a", 0, 0, 0], ["Na", "2a", 0, 0.3315, 0], ["Na", "2b", 0, 0.4927, 0.5], ["Er", "2a", 0, 0.6681, 0], ["Br", "4c", 0.2368, 0.5089, 0.2415], ["Br", "4c", 0.233, 0.6648, 0.7621], ["Br", "4c", 0.2418, 0.8261, 0.2394]], "relaxed_in": "r²SCAN+rVV10", "before_relaxation": {"source": "a guess, made by putting other elements into another crystal's structure, and relaxing or resizing it with learned potentials", "space_group": "C2", "cell": {"a": 7.33, "b": 12.521, "c": 7.281, "beta": 110.07}, "sites": [["Na", "2a", 0, 0, 0], ["Na", "2a", 0, 0.3328, 0], ["Na", "2b", 0, 0.4945, 0.5], ["Er", "2a", 0, 0.6698, 0], ["Br", "4c", 0.2266, 0.5132, 0.2351], ["Br", "4c", 0.2317, 0.663, 0.7721], ["Br", "4c", 0.2386, 0.8263, 0.2273]]}}, "values": {"formation_energy_eV_per_atom": -1.927, "energy_above_hull_meV_per_atom": 3, "band_gap_eV": 5.02, "gap_is_direct": false, "least_direct_gap_eV": 5.05, "density_g_per_cm3": 4.0, "volume_Å3_per_atom": 29.71, "magnetic_order_without_4f_moments": "none", "dimensions_of_bonding": 3, "is_polar": true, "nearest_neighbours_Å": {"Er–Br": 2.77, "Na–Br": 2.91}, "neighbours": {"Na1, Na2 and Na3": "6 Br at 2.91 to 2.97 Å [NaBr₆ octahedron, angles 83 to 94°]", "Er": "6 Br at 2.77 Å [ErBr₆ octahedron]", "Br1, Br2 and Br3": "1 Er at 2.77 Å and 3 Na at 2.91 to 2.97 Å"}, "lowest_mixture_of_other_formulas": [{"formula": "NaBr", "space_group": "Fm-3m", "share_of_atoms": 0.6, "formation_energy_eV_per_atom": -1.8, "structure_is_from": "the Materials Project"}, {"formula": "ErBr3", "space_group": "C2/m", "share_of_atoms": 0.4, "formation_energy_eV_per_atom": -2.126, "structure_is_by_analogy": true}], "energy_above_that_mixture_meV_per_atom": 3}, "notes_on_the_results": {"notes": ["Through their 6 Br, Na1 and Na2 each share edges with 5 Na and 3 Er, and corners with 2 Na (Na–Br–Na 173°). Through its 6 Br, Na3 shares edges with 4 Na and 2 Er, and corners with 4 Na (Na–Br–Na 173°) and 2 Er. Through its 6 Br, Er shares edges with 8 Na, and corners with 2 Na.", "The formation energy is relative to bcc Na, hcp Er (taken without spin, though weak 5d moments would lower that metal by about 20 meV per atom in r²SCAN with 4f frozen) and solid Br₂.", "Only estimates put some other structures of this formula higher, so one may still be lower. They rest partly on a stored DFT result in VASP's r²SCAN, shifted by a fit to the scale of our DFT code's r²SCAN+rVV10, and partly on a structure that a learned potential relaxed, and DFT didn't. The nearest are in space groups R3 and P2_1/c, and are estimated to lie about 5 and 5 meV per atom higher.", "The relaxed crystal is itself among the listed phases, one built by analogy with a form of Li₃ErBr₆.", "No moments survive from a start with parallel spins.", "The band gap is indirect, from Γ to the zone-boundary point k = (0, 1, 0). The least direct gap lies at the zone-boundary point k = (0, 1, 0). Here k is in the reciprocal axes of the conventional cell."], "on_the_method": {"known_error": "On compounds with a large volume per atom in our tests, it missed measured formation enthalpies by 0.06 eV per atom and volumes by 1.7% on average. Its competing phases and elements may have used any of our builds. Put on one zero, their energies agreed within 0.13 meV per atom in nine of ten, but about one magnetic run in fifty ended in another state."}}, "run_times": {"relaxation_and_ground_state": ["The learned potential PET-OMat, first guess at the structure, which DFT may not use (10 atoms): 8 s on 4 vCPUs (AMD EPYC).", "Our DFT code, r²SCAN+rVV10 single point (10 atoms, 36 k-points, spin-polarised): 24 s on 4 vCPUs (Intel Xeon).", "Our DFT code, r²SCAN+rVV10 single point (10 atoms, 135 k-points): 14 s on 16 vCPUs (Intel Xeon).", "Our DFT code, r²SCAN+rVV10 relaxation (10 atoms, 36 k-points, 5 steps): 14 s on 16 vCPUs (Intel Xeon).", "Our DFT code, r²SCAN+rVV10 single point with band energies (10 atoms, 36 k-points, bands at 84 k-points): 12 s on 16 vCPUs (Intel Xeon).", "Our DFT code, r²SCAN+rVV10 single point with band energies, 2 runs (10 atoms, 36 k-points): 28 s (bands at 32 k-points) and 28 s (bands at 15 k-points) on 4 vCPUs (Intel Xeon).", "Together these used 17 vCPU-minutes."]}}